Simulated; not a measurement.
{"formula": "RuPd4Al5", "space_group": "P4/mmm", "property": "plasma frequency and Fermi velocity", "method": {"name": "r²SCAN", "program": "The DFT code and BoltzTraP2 26.3.1", "known_error": "In our tests on 28 metals, its plasma frequencies missed the measured ones by 13% in the median and were mostly too high, most of all in the magnets Fe and FeSn, at 1.7 and 2.6 times the measured."}, "notes": ["BoltzTraP2 interpolated the bands from 904 irreducible k-points. The sums over the Fermi surface are at 300 K, without spin–orbit coupling. The plasma frequency is Drude's, unscreened. All electrons are taken to have one mean free path λ, which isn't calculated. Correlations that make electrons heavier are left out."], "values": {"plasma_frequency_eV": 5.93, "rms_fermi_velocity_1e5_m_per_s": 8.61, "resistivity_times_mean_free_path_1e-16_ohm_m2": 12.2, "lowest_plasma_frequency_eV": 4.49, "highest_plasma_frequency_eV": 6.54, "resistivity_times_mean_free_path_along_best_axis_1e-16_ohm_m2": 10.0, "resistivity_times_mean_free_path_along_worst_axis_1e-16_ohm_m2": 22.0}, "structure": {"cell": {"a": 3.042, "c": 15.118}, "sites": [["Ru", "1a", 0, 0, 0], ["Pd", "2g", 0, 0, 0.1974], ["Pd", "2g", 0, 0, 0.3966], ["Al", "1d", 0.5, 0.5, 0.5], ["Al", "2h", 0.5, 0.5, 0.0917], ["Al", "2h", 0.5, 0.5, 0.2979]], "relaxed_in": "r²SCAN", "starting_structure": "a calculated one from the Alexandria database"}, "ground_state": {"method": "r²SCAN", "program": "dft", "energy_above_hull_meV_per_atom": 27, "magnetic_order": "none"}, "notes_on_the_results": {"notes": ["The plasma frequency is 6.54 eV in the ab plane and 4.49 along c, with a root mean square of 5.93. On their own k-mesh, these sums have 0.25 states per eV and atom at the Fermi level.", "The resistivity times λ is 10.0 × 10⁻¹⁶ Ω m² in the ab plane and 22.0 along c, with a harmonic mean of 12.2."]}, "run_times": {"this_property": ["r²SCAN single point with band energies (10 atoms, 324 k-points, bands at 63 k-points): 15 s on 4 vCPUs (AMD EPYC).", "r²SCAN single point with band energies, 6 runs (10 atoms, 324 k-points): from 9 s (bands at 366 k-points) to 14 s (bands at 904 k-points) on 16 vCPUs (AMD EPYC), summing to 64 s.", "BoltzTraP2, band interpolation and Boltzmann transport, 4 runs (10 atoms, 6 bands): from 8 s (63 irreducible k-points) to 15 s (904 irreducible k-points) on 4 vCPUs (AMD EPYC), summing to 49 s.", "Together these used 21 vCPU-minutes."]}}